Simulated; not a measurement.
{"material": "Al(001) on LiCl(001) (rock salt structure)", "family": "metal films on oxides and halides", "design": {"metal": "Al(001)", "substrate": "LiCl(001)"}, "interface": "Al(001) on LiCl(001) (rock salt structure)", "metal_structure": "fcc", "model": "A clean film on a clean face, at 0 K. It is strained to a common cell with at least six of its atoms to a layer, and never to a smaller one or a multiple of that, even where the two lattices match, so it usually meets the face at many different sites. The work of adhesion is the work to part them, or twice the metal's surface energy if that is less. The contact angle follows from it by the Young–Dupré equation.", "method": "r²SCAN+rVV10 with PAW, in the DFT code. The learned potential PET-MAD searched for the face's reconstruction and the film's placing, and DFT relaxed the lowest that it found, with the ceramic's lower half held and the film's outer layers rigid. There is no dipole correction. Each material's crystal, the ceramic's surface energy and the metal's were calculated once beforehand, and aren't among this design's timed runs. The crystals are from the DFT code, and a surface energy whose method isn't given above is from the DFT code.", "check_against_measurements": {"summary": "The work of adhesion was compared with published wetting, mostly read at second hand (Harding 1970, Ogino 1973, Li 1992, Gladkikh 2015, and others). Nearly all is of liquid drops, whose works were divided by 0.78, the median ratio of the liquids' measured tensions to the calculated surface energies. On 46 pairs, changes were 0.73 J/m² off, against 0.84 for predicting none, but changes of substrate alone were no better than predicting none, and Fe, Co and Ni on silica came out about 1 J/m² too low. So the least change is supported only for a change of metal. A single contact angle, fitted to all pairs, does better, at 0.60. Pairs that reacted in the laboratory were left out, though some are allowed here, such as Ti on MgO. The angle was not scored, and the height and the barrier are unchecked. Three pairs that were found later, on Y₂O₃ and BaTiO₃, were missed by 0.4 to 0.6 J/m², and leave those figures nearly as they are. Only 16 of the listed crystals were compared, so the rest are unchecked, as are films of Sb, Bi and compounds.", "properties": {"work of adhesion": {"bar": "missed, with an error in a change of 0.73 J/m² where at most 0.45 was allowed, and 73% of signs right where 80% were needed", "least_change_taken_as_resolved": "0.8 J/m²"}}, "failed": {"a work of adhesion's change between two substrates": "an error in a change of 0.68 J/m², against a bar of 0.45 and 0.60 for predicting no change"}}, "work_of_adhesion_J_per_m2": 0.24, "work_to_part_J_per_m2": 0.24, "work_to_part_before_sides_relax_J_per_m2": 0.24, "work_to_part_by_PET_MAD_J_per_m2": 0.06, "given_back_as_sides_relax_J_per_m2": {"film": 0.0, "ceramic": 0.0}, "contact_angle_degrees": 143, "metal_surface_energy_J_per_m2": 1.2, "ceramic_surface_energy_mean_of_both_faces_J_per_m2": 0.29, "first_layer_above_highest_ceramic_atom_angstrom": 3.6, "first_layer_to_nearest_ceramic_atom": {"Al–Cl": {"least_angstrom": 3.68, "mean_angstrom": 3.91, "film_atoms": 8, "film_atoms_near_the_least": 4, "near_means_within_angstrom": 0.35}, "Al–Li": {"least_angstrom": 3.83, "mean_angstrom": 4.02, "film_atoms": 8, "film_atoms_near_the_least": 5, "near_means_within_angstrom": 0.35}}, "in_the_top_angstrom_of_a_cell_of_the_bare_face": "1 Cl and 1 Li", "area_angstrom2": 64.5, "film_principal_strains": [0.0067, 0.0067], "angle_as_laid_between_film_shortest_in_plane_bond_and_face_shortest_repeat_degrees": 18.4, "k_mesh": [3, 3, 1], "electron_barrier_with_HSE06_edges_eV": 4.13, "ceramic_HSE06_gap_on_its_mesh_eV": 7.9, "barrier_range_over_the_middle_atoms_eV": 0.15, "barrier_definition": "The bulk's HSE06 conduction edge, lined up on the electrostatic potential at the slab's middle atoms, less the slab's r²SCAN+rVV10 Fermi level. The range is the span of those atoms' line-ups. That span is between single sites of a thin, relaxed slab, and isn't the mean's error. In 173 test designs the innermost atoms alone moved the mean by at most about 0.25 eV.", "crystals": ["LiCl is indexed in Fm-3m, with a = 5.080 Å, as DFT relaxed it. It started from the Crystallography Open Database's entry 1010326, which PET-MAD relaxed first."], "structure_relaxed_by_PET_MAD": {"cell_angstrom": [[3.592, 7.184, 0.0], [-7.184, 3.592, 0.0], [0.0, 0.0, 28.543]], "elements": ["Cl", "Cl", "Cl", "Cl", "Cl", "Li", "Li", "Li", "Li", "Li", "Cl", "Cl", "Cl", "Cl", "Cl", "Li", "Li", "Li", "Li", "Li", "Cl", "Cl", "Cl", "Cl", "Cl", "Li", "Li", "Li", "Li", "Li", "Cl", "Cl", "Cl", "Cl", "Cl", "Li", "Li", "Li", "Li", "Li", "Al", "Al", "Al", "Al", "Al", "Al", "Al", "Al", "Al", "Al", "Al", "Al", "Al", "Al", "Al", "Al", "Al", "Al", "Al", "Al", "Al", "Al", "Al", "Al", "Al", "Al", "Al", "Al", "Al", "Al", "Al", "Al"], "positions_angstrom": [[-1.797, 5.385, 5.5], [-1.797, 8.977, 5.5], [-5.389, 5.385, 5.5], [1.795, 5.385, 5.5], [-1.797, 1.793, 5.5], [-3.594, 3.589, 5.667], [-3.594, 7.181, 5.667], [3.59, 7.181, 5.667], [-0.002, 3.589, 5.667], [-0.002, 7.181, 5.667], [-3.592, 3.592, 8.105], [-3.592, 7.184, 8.105], [0.0, 0.0, 8.105], [-0.0, 3.592, 8.105], [-0.0, 7.184, 8.105], [-1.796, 5.388, 8.105], [-1.796, 8.98, 8.105], [-5.388, 5.388, 8.105], [1.796, 5.388, 8.105], [-1.796, 1.796, 8.105], [-1.798, 5.386, 10.694], [-1.797, 8.981, 10.691], [-5.39, 5.389, 10.694], [1.793, 5.386, 10.694], [-1.796, 1.798, 10.691], [-3.594, 3.594, 10.678], [-3.594, 7.187, 10.712], [-0.003, 0.004, 10.694], [-0.004, 3.595, 10.666], [-0.001, 7.187, 10.698], [-3.595, 3.585, 13.336], [-3.596, 7.184, 13.316], [3.592, 7.19, 13.326], [-0.012, 3.592, 13.346], [0.003, 7.183, 13.32], [-1.802, 5.384, 13.119], [-1.797, 8.983, 13.111], [-5.394, 5.396, 13.117], [1.791, 5.389, 13.117], [-1.797, 1.802, 13.122], [-0.804, 12.637, 16.993], [0.117, 9.928, 16.946], [-4.386, 14.434, 16.938], [-3.476, 11.747, 16.955], [-2.564, 9.03, 16.994], [1.896, 13.513, 16.992], [-6.16, 10.838, 16.955], [-1.678, 15.344, 16.994], [0.109, 14.429, 19.029], [1.005, 11.726, 19.02], [-3.484, 16.225, 19.017], [-2.594, 13.537, 19.02], [-1.685, 10.836, 19.018], [-0.779, 8.14, 19.021], [-5.277, 12.636, 19.017], [-4.376, 9.949, 19.021], [-0.788, 12.639, 21.048], [0.11, 9.945, 21.048], [-4.38, 14.435, 21.048], [-3.482, 11.741, 21.048], [-2.584, 9.047, 21.048], [1.906, 13.537, 21.048], [-6.176, 10.843, 21.048], [-1.686, 15.333, 21.048], [0.11, 14.435, 23.043], [1.008, 11.741, 23.043], [-3.482, 16.231, 23.043], [-2.584, 13.537, 23.043], [-1.686, 10.843, 23.043], [-0.788, 8.149, 23.043], [-5.278, 12.639, 23.043], [-4.38, 9.945, 23.043]]}, "structure_relaxed_by_DFT": {"cell_angstrom": [[3.592, 7.184, 0.0], [-7.184, 3.592, 0.0], [0.0, 0.0, 28.543]], "elements": ["Cl", "Cl", "Cl", "Cl", "Cl", "Li", "Li", "Li", "Li", "Li", "Cl", "Cl", "Cl", "Cl", "Cl", "Li", "Li", "Li", "Li", "Li", "Cl", "Cl", "Cl", "Cl", "Cl", "Li", "Li", "Li", "Li", "Li", "Cl", "Cl", "Cl", "Cl", "Cl", "Li", "Li", "Li", "Li", "Li", "Al", "Al", "Al", "Al", "Al", "Al", "Al", "Al", "Al", "Al", "Al", "Al", "Al", "Al", "Al", "Al", "Al", "Al", "Al", "Al", "Al", "Al", "Al", "Al", "Al", "Al", "Al", "Al", "Al", "Al", "Al", "Al"], "positions_angstrom": [[-1.797, 5.385, 5.5], [-1.797, 8.977, 5.5], [-5.389, 5.385, 5.5], [1.795, 5.385, 5.5], [-1.797, 1.793, 5.5], [-3.594, 3.589, 5.667], [-3.594, 7.181, 5.667], [3.59, 7.181, 5.667], [-0.002, 3.589, 5.667], [-0.002, 7.181, 5.667], [-3.592, 3.592, 8.105], [-3.592, 7.184, 8.105], [0.0, 0.0, 8.105], [0.0, 3.592, 8.105], [0.0, 7.184, 8.105], [-1.796, 5.388, 8.105], [-1.796, 8.98, 8.105], [-5.388, 5.388, 8.105], [1.796, 5.388, 8.105], [-1.796, 1.796, 8.105], [-1.796, 5.386, 10.647], [-1.795, 8.98, 10.647], [-5.389, 5.387, 10.647], [1.795, 5.388, 10.647], [-1.796, 1.796, 10.647], [-3.593, 3.591, 10.691], [-3.592, 7.184, 10.695], [0.0, 0.0, 10.691], [-0.001, 3.592, 10.69], [0.0, 7.183, 10.691], [-3.592, 3.589, 13.235], [-3.593, 7.183, 13.224], [3.593, 7.186, 13.233], [-0.003, 3.592, 13.236], [0.002, 7.183, 13.233], [-1.801, 5.387, 13.103], [-1.795, 8.975, 13.102], [-5.39, 5.391, 13.103], [1.799, 5.39, 13.103], [-1.796, 1.795, 13.102], [-0.807, 12.634, 16.846], [0.107, 9.927, 16.827], [-4.396, 14.43, 16.826], [-3.484, 11.745, 16.83], [-2.575, 9.036, 16.849], [1.896, 13.517, 16.846], [-6.169, 10.837, 16.83], [-1.69, 15.34, 16.848], [0.105, 14.428, 18.854], [1.001, 11.733, 18.856], [-3.487, 16.225, 18.856], [-2.59, 13.533, 18.856], [-1.69, 10.836, 18.856], [-0.791, 8.14, 18.856], [-5.282, 12.633, 18.859], [-4.382, 9.94, 18.856], [-0.792, 12.633, 20.83], [0.106, 9.939, 20.83], [-4.384, 14.429, 20.83], [-3.486, 11.735, 20.83], [-2.588, 9.041, 20.83], [1.902, 13.531, 20.83], [-6.18, 10.837, 20.83], [-1.69, 15.327, 20.83], [0.106, 14.429, 22.825], [1.004, 11.735, 22.825], [-3.486, 16.225, 22.825], [-2.588, 13.531, 22.825], [-1.69, 10.837, 22.825], [-0.792, 8.143, 22.825], [-5.282, 12.633, 22.825], [-4.384, 9.939, 22.825]]}, "run_times": ["search of a film's placings with PET-MAD (72 atoms): 57 s on 16 vCPUs (AMD EPYC).", "r²SCAN+rVV10 relaxation of a slab, 5 runs (32 to 72 atoms): 32 to 88 s each on 16 vCPUs (AMD EPYC, Intel Xeon).", "r²SCAN+rVV10 relaxation of a joined cell (72 atoms): 55 s on 16 vCPUs (AMD EPYC).", "r²SCAN+rVV10 relaxation of a bare slab, 2 runs (40 atoms): 18 to 32 s each on 16 vCPUs (AMD EPYC, Intel Xeon).", "r²SCAN+rVV10 relaxation of a bare film in the DFT code, 2 runs (32 atoms): 40 to 143 s each on 16 vCPUs (Intel Xeon).", "r²SCAN+rVV10 single point of a crystal (2 atoms): 4 s on 16 vCPUs (Intel Xeon).", "HSE06 single point of a crystal (2 atoms): 6 s on 16 vCPUs (Intel Xeon).", "r²SCAN+rVV10 single point of a joined cell (72 atoms): 8 s on 16 vCPUs (AMD EPYC)."]}